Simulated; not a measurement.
{"formula": "C10H8Cl2O3", "space_group": "Cc", "property": "band gap under pressure", "method": {"name": "r²SCAN+rVV10, from cells of slightly less and more volume with the shape and atoms relaxed, at 0 K", "program": "dft", "known_error": "In our tests of r²SCAN on nine mostly stiff crystals without moments, the gap's dE/d ln V was on average 1.0 eV from the measured one and its dE/dP 7 meV per GPa, though a soft crystal's error per GPa can be many times that."}, "notes": ["Its molecules, chains or layers are only weakly bound to one another, so the modulus, and any slope per GPa, is rough.", "The remaining notes are on the crystal's structure and ground state.", "In a crystal of molecules, the gap in r²SCAN+rVV10 was typically 35 to 45% narrower than by G₀W₀ in our tests."], "caution": "Some of these results are doubtful; see the notes after them.", "structure": {"cell": {"a": 15.704, "b": 3.646, "c": 17.952, "beta": 108.72}, "sites": [["C", "4a", 0, 0.0231, 0], ["C", "4a", 0.0381, 0.0786, 0.9413], ["C", "4a", 0.0521, 0.0928, 0.0773], ["C", "4a", 0.1272, 0.1954, 0.9576], ["C", "4a", 0.1399, 0.2165, 0.0963], ["C", "4a", 0.1613, 0.2441, 0.891], ["C", "4a", 0.1768, 0.2649, 0.0364], ["C", "4a", 0.2446, 0.138, 0.8907], ["C", "4a", 0.2697, 0.1976, 0.8217], ["C", "4a", 0.3798, 0.1415, 0.7597], ["H", "4a", -0.0013, 0.025, 0.8808], ["H", "4a", 0.1317, 0.4056, 0.7868], ["H", "4a", 0.1787, 0.2801, 0.1564], ["H", "4a", 0.2907, 0.0032, 0.941], ["H", "4a", 0.3342, -0.006, 0.2082], ["H", "4a", 0.3795, 0.4342, 0.7478], ["H", "4a", 0.4475, 0.0315, 0.7746], ["H", "4a", 0.4315, 0.4263, 0.986], ["O", "4a", 0.1014, 0.3924, 0.8282], ["O", "4a", 0.2212, 0.3486, 0.761], ["O", "4a", 0.3523, 0.0771, 0.8278], ["Cl", "4a", 0.0078, 0.0263, 0.153], ["Cl", "4a", 0.286, 0.4311, 0.0646]], "relaxed_in": "r²SCAN+rVV10", "starting_structure": "a measured one from the Crystallography Open Database"}, "values": {"gap_slope_with_pressure_meV_per_GPa": -175, "gap_slope_with_log_volume_eV": 2.25, "least_direct_gap_slope_with_log_volume_eV": 0.81, "hydrostatic_bulk_modulus_GPa": 12.9}, "ground_state": {"method": "r²SCAN+rVV10", "program": "dft", "energy_above_hull_meV_per_atom": 261, "band_gap_eV": 2.98, "magnetic_order": "none"}, "notes_on_the_results": {"notes": ["With 2% less and more volume (steps of 0.02 in ln V), and the shape and atoms relaxed, the pressure changes by +0.28 and −0.24 GPa, which is a bulk modulus of 12.9 GPa. Each 1% of volume changes a by 0.25%, b by 0.50% and c by 0.15%, and the angles too.", "The r²SCAN+rVV10 gap changes by −47 meV when squeezed and by +44 meV when stretched, so dE/d ln V is 2.25 eV and dE/dP is −174.9 meV per GPa.", "The least direct gap changes by −17 meV when squeezed and by +15 meV when stretched, so its dE/d ln V is 0.81 eV and its dE/dP is −62.7 meV per GPa.", "Its elastic constants didn't settle whether the structure is mechanically stable, and these results are for it with its symmetry kept.", "A slope of under 1 eV in the volume is within the method's error, so even its sign is unsure.", "The remaining notes are on the crystal's structure and ground state.", "Its volume ends 7% smaller than in the measured structure from which it began. The calculation leaves out thermal and zero-point expansion."]}, "run_times": {"this_property": ["r²SCAN+rVV10 relaxation in a fixed cell, 9 runs (46 atoms, 80 k-points): from 24 s (4 steps) to 2.6 min (11 steps) on 16 vCPUs, summing to 12 min.", "r²SCAN+rVV10 single point with band energies, 3 runs (46 atoms, bands at 33 k-points): from 23 s (40 k-points) to 29 s (24 k-points) on 16 vCPUs (Intel Xeon), summing to 75 s.", "Together these used 3.4 vCPU-hours."]}}